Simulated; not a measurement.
{"formula": "Pu2O3", "space_group": "P-3m1", "property": "effective masses", "method": {"name": "r²SCAN without spin–orbit coupling or phonons, as the bare bands' conductivity masses, averaged over each edge's carriers at 300 K", "program": "The DFT code and BoltzTraP2 26.3.1", "known_error": "Our tests don't cover masses that fail their checks, or that are from a gap under 0.1 eV."}, "notes": ["The calculated cell is nearly 4 copies of a smaller one. That folds the bands, so the next band can be the same one, brought from another wavevector.", "In reality an actinide's 5f bands are much changed by spin–orbit coupling and by correlation, which are left out, so the figures for any edge that is made of them are only a rough guide.", "The remaining notes are on the crystal's structure and ground state.", "A real form can lie above another if it is made at high pressure or temperature. DFT can also misrank two forms, as r²SCAN puts rutile above anatase, and hcp Co above bcc.", "A partly filled 5f shell has several states in r²SCAN, and a calculation can end in one that is up to 0.1 eV per atom above the lowest, with another gap and another ranking of the magnetic orders.", "r²SCAN puts the filled 5f levels of plutonium too high and the empty ones too low, so the real gap may be much wider than r²SCAN's, as it was by 1.5 to 2 eV in our tests of three dioxides.", "r²SCAN can choose the wrong magnetic order, or give one to a crystal that really has none."], "caution": "Some of these results are doubtful; see the notes after them.", "values": {"electron_mass_mₑ": null, "hole_mass_mₑ": null}, "structure": {"cell": {"a": 3.825, "c": 5.885}, "sites": [["Pu", "2d", "1/3", "2/3", 0.2408], ["O", "1a", 0, 0, 0], ["O", "2d", "1/3", "2/3", 0.6453]], "relaxed_in": "r²SCAN", "starting_structure": "a measured one from the Crystallography Open Database"}, "ground_state": {"method": "r²SCAN", "program": "dft", "energy_above_hull_meV_per_atom": 54, "magnetic_order": "ferromagnetic", "kind_of_order_is_decided_in_this_method": false}, "notes_on_the_results": {"notes": ["Carrier masses, by BoltzTraP2 on the DFT code's bands in r²SCAN without spin–orbit coupling, whose gap is 0.31 eV. They are averaged over the carriers in all of a band edge's valleys at 300 K, with one relaxation time, and over magnetic domains. The figures in these notes are only a guide, and aren't given as values.", "Electrons: 7.43 mₑ in the ab plane and 11.5 along c, with a harmonic mean of 8.41. Their density-of-states mass, that of one band with both spins which would hold as many carriers as all their valleys do, is 9.45 mₑ. At the edge's own wavevector, the next band of its spin lies 0.03 eV higher. Among the states within 0.1 eV of the edge, that vertical distance falls to zero. The other spin's edge lies about 1.12 eV higher.", "Holes: 10.6 mₑ in the ab plane and 8.93 along c, with a harmonic mean of 9.98. Their density-of-states mass, that of one band with both spins which would hold as many carriers as all their valleys do, is 11.8 mₑ. At the edge's own wavevector, the next band of its spin lies 0.05 eV lower. Among the states within 0.1 eV of the edge, that vertical distance falls to zero. The other spin's edge lies about 3.41 eV lower.", "The interpolation failed our checks on a uniform k-mesh of 225 points, so these masses are from one of 540, with any finer points near the band edges.", "These masses aren't settled, since they fail our usual checks: the holes' interpolated slopes are too far from the calculated ones.", "The remaining notes are on the crystal's structure and ground state.", "The crystal lies 54 meV per atom above another structure of this formula, one from the Materials Project in space group Ia-3.", "The ground state's moments on plutonium are the spins alone, without the orbital moments that spin–orbit coupling brings. The real moments on plutonium, and their order, may be quite different, or they may vanish.", "A distortion to a lower symmetry strains the crystal by up to 0.4% and shifts atoms by up to 0.03 Å, which is averaged out in the structure that is given."]}, "run_times": {"this_property": ["r²SCAN single point with band energies, 33 runs (20 atoms, 576 k-points, spin-polarised): from 5.4 min (bands at 312 k-points) to 9.2 min (bands at 258 k-points) on 16 vCPUs (AMD EPYC), summing to 3.8 h.", "BoltzTraP2, band interpolation and Boltzmann transport (20 atoms, 23 bands, 360 irreducible k-points): 10 s on 4 vCPUs (AMD EPYC).", "BoltzTraP2, band interpolation and Boltzmann transport (20 atoms, 23 bands, 1,917 irreducible k-points): 3.2 min on 32 vCPUs (AMD EPYC).", "Together these used 63 vCPU-hours."]}}